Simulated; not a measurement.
{"material": "W(110) on WSi₂(001) (molybdenum disilicide structure)", "family": "metal films on silicides and a germanide", "design": {"metal": "W(110)", "substrate": "WSi2(001)"}, "interface": "W(110) on WSi₂(001) (molybdenum disilicide structure)", "metal_structure": "bcc", "model": "A clean film on a clean face, at 0 K. It is strained to a common cell with at least six of its atoms to a layer, and never to a smaller one or a multiple of that, even where the two lattices match, so it usually meets the face at many different sites. The work of adhesion is the work to part them, or twice the metal's surface energy if that is less. The contact angle follows from it by the Young–Dupré equation.", "method": "r²SCAN+rVV10 with PAW at 450 eV, in the DFT code. The learned potential PET-MAD searched for the face's reconstruction and the film's placing, and DFT relaxed the lowest that it found, with the ceramic's lower half held and the film's outer layers rigid. There is no dipole correction. Each material's crystal and surface energy, and an insulator's band edges, were calculated once beforehand, and aren't among this design's timed runs.", "check_against_measurements": {"summary": "No measurement of wetting was found for these crystals, so the values are unchecked. On insulating oxides and halides, the same method's changes were 0.73 J/m² off, against 0.84 for predicting none.", "properties": {}}, "work_of_adhesion_J_per_m2": 5.02, "work_to_part_J_per_m2": 5.02, "work_to_part_before_sides_relax_J_per_m2": 5.14, "work_to_part_by_PET_MAD_J_per_m2": 3.93, "contact_angle_degrees": 73, "metal_surface_energy_J_per_m2": 3.91, "ceramic_surface_energy_mean_of_both_faces_J_per_m2": 2.97, "first_layer_above_highest_ceramic_atom_angstrom": 2.02, "first_layer_to_nearest_ceramic_atom": {"W–Si": {"least_angstrom": 2.43, "mean_angstrom": 2.47}, "W–W": {"least_angstrom": 3.46, "mean_angstrom": 3.48}}, "in_the_top_angstrom_of_a_cell_of_the_bare_face": "1 Si", "area_angstrom2": 92.5, "film_principal_strains": [0.014, -0.0072], "angle_as_laid_between_film_shortest_in_plane_bond_and_face_shortest_repeat_degrees": 10.3, "k_mesh": [6, 2, 1], "crystals": ["WSi₂ is indexed in I4/mmm, with a = 3.205 Å, c = 7.796 Å, as DFT relaxed it. It started from the Crystallography Open Database's entry 1532195, which PET-MAD relaxed first."], "structure_relaxed_by_PET_MAD": {"cell_angstrom": [[3.205, 3.205, 0.0], [-12.822, 16.027, 0.0], [0.0, 0.0, 29.998]], "elements": ["Si", "Si", "Si", "Si", "Si", "Si", "Si", "Si", "Si", "W", "W", "W", "W", "W", "W", "W", "W", "W", "Si", "Si", "Si", "Si", "Si", "Si", "Si", "Si", "Si", "Si", "Si", "Si", "Si", "Si", "Si", "Si", "Si", "Si", "W", "W", "W", "W", "W", "W", "W", "W", "W", "Si", "Si", "Si", "Si", "Si", "Si", "Si", "Si", "Si", "Si", "Si", "Si", "Si", "Si", "Si", "Si", "Si", "Si", "W", "W", "W", "W", "W", "W", "W", "W", "W", "Si", "Si", "Si", "Si", "Si", "Si", "Si", "Si", "Si", "W", "W", "W", "W", "W", "W", "W", "W", "W", "W", "W", "W", "W", "W", "W", "W", "W", "W", "W", "W", "W", "W", "W", "W", "W", "W", "W", "W", "W", "W", "W", "W", "W", "W", "W", "W", "W", "W", "W", "W", "W", "W", "W", "W", "W", "W", "W", "W", "W", "W", "W", "W"], "positions_angstrom": [[-8.014, 14.424, 5.5], [-11.219, 14.424, 5.5], [-4.808, 11.219, 5.5], [-8.014, 11.219, 5.5], [-1.603, 8.013, 5.5], [-4.808, 8.013, 5.5], [1.602, 1.603, 5.5], [1.602, 4.808, 5.5], [-1.603, 4.808, 5.5], [-9.616, 12.822, 6.761], [-9.616, 16.027, 6.761], [-6.411, 9.616, 6.761], [-6.411, 12.822, 6.761], [-3.206, 6.411, 6.761], [-3.206, 9.616, 6.761], [-0.0, 0.0, 6.761], [-0.0, 3.206, 6.761], [-0.0, 6.411, 6.761], [-8.014, 14.424, 8.028], [-11.219, 14.424, 8.028], [-4.808, 11.219, 8.028], [-8.014, 11.219, 8.028], [-1.603, 8.014, 8.028], [-4.808, 8.014, 8.028], [1.603, 1.603, 8.028], [1.603, 4.808, 8.028], [-1.603, 4.808, 8.028], [-9.616, 12.822, 9.328], [-9.616, 16.027, 9.328], [-6.411, 9.616, 9.328], [-6.411, 12.822, 9.328], [-3.205, 6.411, 9.328], [-3.205, 9.616, 9.328], [0.0, 0.0, 9.328], [0.0, 3.206, 9.328], [0.0, 6.411, 9.328], [-8.014, 14.424, 10.631], [-11.219, 14.424, 10.631], [-4.808, 11.219, 10.631], [-8.014, 11.219, 10.631], [-1.603, 8.014, 10.631], [-4.808, 8.014, 10.631], [1.603, 1.603, 10.631], [1.603, 4.808, 10.631], [-1.603, 4.808, 10.631], [-9.623, 12.814, 11.928], [-9.614, 16.028, 11.924], [-6.402, 9.624, 11.927], [-6.412, 12.817, 11.925], [-3.21, 6.406, 11.926], [-3.196, 9.622, 11.927], [0.01, 0.008, 11.929], [0.004, 3.208, 11.924], [-0.006, 6.402, 11.926], [-8.026, 14.406, 13.236], [-11.216, 14.426, 13.227], [-4.786, 11.231, 13.236], [-8.022, 11.214, 13.229], [-1.609, 7.999, 13.233], [-4.795, 8.03, 13.235], [1.62, 1.618, 13.237], [1.613, 4.81, 13.227], [-1.619, 4.793, 13.235], [-9.646, 12.802, 14.511], [-9.612, 16.029, 14.525], [-6.394, 9.65, 14.514], [-6.418, 12.806, 14.522], [-3.229, 6.4, 14.522], [-3.174, 9.629, 14.519], [3.232, 3.227, 14.516], [0.007, 3.217, 14.524], [-0.017, 6.378, 14.508], [-8.041, 14.362, 15.781], [-11.213, 14.431, 15.74], [-4.725, 11.233, 15.774], [-8.065, 11.219, 15.751], [-1.597, 7.937, 15.762], [-4.802, 8.093, 15.768], [1.644, 1.653, 15.781], [1.639, 4.814, 15.744], [-1.675, 4.786, 15.778], [4.439, 6.694, 17.803], [1.772, 6.296, 17.764], [2.323, 9.06, 17.868], [-0.385, 8.536, 17.842], [0.025, 11.193, 17.75], [-2.757, 10.641, 17.856], [-2.25, 13.33, 17.865], [-4.905, 12.897, 17.756], [-4.362, 15.7, 17.821], [-7.034, 15.213, 17.874], [-6.58, 17.872, 17.773], [-9.389, 17.334, 17.785], [3.9, 3.968, 17.884], [2.345, 2.41, 20.051], [2.848, 5.14, 20.024], [3.372, 7.872, 20.009], [0.68, 7.402, 20.047], [1.164, 10.111, 20.034], [-1.572, 9.59, 20.008], [-1.102, 12.276, 20.041], [-3.82, 11.784, 20.045], [-3.304, 14.52, 20.009], [-5.986, 14.049, 20.028], [-5.486, 16.774, 20.05], [-8.219, 16.264, 20.012], [-7.746, 18.944, 20.018], [4.468, 6.754, 22.263], [1.756, 6.26, 22.263], [2.249, 8.973, 22.263], [-0.463, 8.48, 22.263], [0.03, 11.192, 22.263], [-2.682, 10.699, 22.263], [-2.189, 13.411, 22.263], [-4.901, 12.918, 22.263], [-4.408, 15.63, 22.263], [-7.12, 15.137, 22.263], [-6.627, 17.849, 22.263], [-9.34, 17.356, 22.263], [3.975, 4.041, 22.263], [2.373, 2.438, 24.498], [2.866, 5.151, 24.498], [3.359, 7.863, 24.498], [0.647, 7.37, 24.498], [1.14, 10.082, 24.498], [-1.572, 9.589, 24.498], [-1.079, 12.301, 24.498], [-3.792, 11.808, 24.498], [-3.298, 14.52, 24.498], [-6.011, 14.027, 24.498], [-5.518, 16.74, 24.498], [-8.23, 16.247, 24.498], [-7.737, 18.959, 24.498]]}, "structure_relaxed_by_DFT": {"cell_angstrom": [[3.205, 3.205, 0.0], [-12.822, 16.027, 0.0], [0.0, 0.0, 29.998]], "elements": ["Si", "Si", "Si", "Si", "Si", "Si", "Si", "Si", "Si", "W", "W", "W", "W", "W", "W", "W", "W", "W", "Si", "Si", "Si", "Si", "Si", "Si", "Si", "Si", "Si", "Si", "Si", "Si", "Si", "Si", "Si", "Si", "Si", "Si", "W", "W", "W", "W", "W", "W", "W", "W", "W", "Si", "Si", "Si", "Si", "Si", "Si", "Si", "Si", "Si", "Si", "Si", "Si", "Si", "Si", "Si", "Si", "Si", "Si", "W", "W", "W", "W", "W", "W", "W", "W", "W", "Si", "Si", "Si", "Si", "Si", "Si", "Si", "Si", "Si", "W", "W", "W", "W", "W", "W", "W", "W", "W", "W", "W", "W", "W", "W", "W", "W", "W", "W", "W", "W", "W", "W", "W", "W", "W", "W", "W", "W", "W", "W", "W", "W", "W", "W", "W", "W", "W", "W", "W", "W", "W", "W", "W", "W", "W", "W", "W", "W", "W", "W", "W", "W"], "positions_angstrom": [[-8.014, 14.424, 5.5], [-11.219, 14.424, 5.5], [-4.808, 11.219, 5.5], [-8.014, 11.219, 5.5], [-1.603, 8.013, 5.5], [-4.808, 8.013, 5.5], [1.602, 1.603, 5.5], [1.602, 4.808, 5.5], [-1.603, 4.808, 5.5], [-9.616, 12.822, 6.761], [-9.616, 16.027, 6.761], [-6.411, 9.616, 6.761], [-6.411, 12.822, 6.761], [-3.206, 6.411, 6.761], [-3.206, 9.616, 6.761], [-0.0, 0.0, 6.761], [-0.0, 3.206, 6.761], [-0.0, 6.411, 6.761], [-8.014, 14.424, 8.028], [-11.219, 14.424, 8.028], [-4.808, 11.219, 8.028], [-8.014, 11.219, 8.028], [-1.603, 8.014, 8.028], [-4.808, 8.014, 8.028], [1.603, 1.603, 8.028], [1.603, 4.808, 8.028], [-1.603, 4.808, 8.028], [-9.616, 12.822, 9.328], [-9.616, 16.027, 9.328], [-6.411, 9.616, 9.328], [-6.411, 12.822, 9.328], [-3.205, 6.411, 9.328], [-3.205, 9.616, 9.328], [0.0, 0.0, 9.328], [0.0, 3.206, 9.328], [0.0, 6.411, 9.328], [-8.014, 14.424, 10.631], [-11.219, 14.424, 10.631], [-4.808, 11.219, 10.631], [-8.014, 11.219, 10.631], [-1.603, 8.014, 10.631], [-4.808, 8.014, 10.631], [1.603, 1.603, 10.631], [1.603, 4.808, 10.631], [-1.603, 4.808, 10.631], [-9.62, 12.818, 11.931], [-9.616, 16.027, 11.931], [-6.408, 9.62, 11.929], [-6.411, 12.819, 11.93], [-3.209, 6.409, 11.93], [-3.202, 9.618, 11.929], [0.004, 0.004, 11.93], [-0.0, 3.208, 11.931], [-0.003, 6.407, 11.93], [-8.019, 14.412, 13.235], [-11.218, 14.425, 13.227], [-4.794, 11.222, 13.231], [-8.02, 11.218, 13.227], [-1.604, 8.003, 13.228], [-4.806, 8.025, 13.229], [1.611, 1.614, 13.235], [1.607, 4.809, 13.227], [-1.616, 4.804, 13.234], [-9.628, 12.813, 14.523], [-9.613, 16.026, 14.538], [-6.406, 9.632, 14.52], [-6.409, 12.808, 14.532], [-3.222, 6.41, 14.528], [-3.188, 9.618, 14.524], [3.218, 3.216, 14.518], [-0.001, 3.214, 14.535], [-0.005, 6.395, 14.522], [-8.024, 14.382, 15.761], [-11.222, 14.432, 15.722], [-4.754, 11.215, 15.749], [-8.043, 11.219, 15.726], [-1.6, 7.97, 15.732], [-4.814, 8.065, 15.74], [1.624, 1.636, 15.762], [1.625, 4.803, 15.723], [-1.652, 4.805, 15.756], [4.419, 6.696, 17.776], [1.779, 6.284, 17.736], [2.322, 9.044, 17.825], [-0.4, 8.534, 17.795], [0.022, 11.184, 17.722], [-2.755, 10.631, 17.806], [-2.265, 13.336, 17.818], [-4.921, 12.899, 17.728], [-4.362, 15.689, 17.782], [-7.048, 15.213, 17.831], [-6.593, 17.881, 17.749], [-9.389, 17.314, 17.762], [3.894, 3.959, 17.831], [2.342, 2.407, 20.002], [2.843, 5.137, 19.98], [3.367, 7.866, 19.972], [0.674, 7.392, 19.999], [1.153, 10.105, 19.988], [-1.576, 9.584, 19.966], [-1.101, 12.272, 19.991], [-3.823, 11.784, 19.995], [-3.309, 14.515, 19.968], [-5.991, 14.038, 19.983], [-5.494, 16.767, 20.002], [-8.225, 16.259, 19.975], [-7.749, 18.939, 19.977], [4.467, 6.752, 22.216], [1.754, 6.259, 22.216], [2.247, 8.971, 22.216], [-0.465, 8.478, 22.216], [0.028, 11.19, 22.216], [-2.684, 10.697, 22.216], [-2.191, 13.41, 22.216], [-4.903, 12.916, 22.216], [-4.41, 15.629, 22.216], [-7.122, 15.136, 22.216], [-6.629, 17.848, 22.216], [-9.341, 17.355, 22.216], [3.973, 4.04, 22.216], [2.371, 2.437, 24.451], [2.864, 5.149, 24.451], [3.357, 7.862, 24.451], [0.645, 7.368, 24.451], [1.138, 10.081, 24.451], [-1.574, 9.588, 24.451], [-1.081, 12.3, 24.451], [-3.794, 11.807, 24.451], [-3.3, 14.519, 24.451], [-6.013, 14.026, 24.451], [-5.52, 16.738, 24.451], [-8.232, 16.245, 24.451], [-7.739, 18.957, 24.451]]}, "run_times": ["search of a film's placings with PET-MAD (133 atoms): 61 s on 16 vCPUs (AMD EPYC).", "r²SCAN+rVV10 relaxation of a slab, 5 runs (52 to 133 atoms): 76 to 254 s each on 16 vCPUs (AMD EPYC, Intel Xeon)."]}